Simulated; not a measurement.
{"formula": "GdAgSi", "space_group": "P-62m", "property": "barrier to an atom's migration", "of": {"atom": "Ag", "mechanism": "interstitial", "path": "the easiest"}, "method": {"name": "r²SCAN in a supercell, on paths from nudged elastic bands in the learned potential PET-OMat", "program": "The DFT code, with UPET 0.3.1 and ASE 3.30 for the paths", "known_error": ""}, "notes": ["The barrier is the least energy, above the lowest form of one isolated interstitial, at which the hops that were found join into an endless path. The energy to make the interstitial, its binding to other defects, and zero-point motion are left out.", "The supercell has 108 atoms and repeats every 12.7 Å, with the crystal's lattice held. The interstitial is neutral, since the crystal is a metal.", "The potential's own figures, the hops' lengths and the size corrections come from structures that the learned potential PET-OMat relaxed and DFT didn't. The potential was trained on PBE.", "Each energy has its own size correction, for the strain between the defect and its periodic copies, which the potential finds in a cell of 324 atoms.", "PET-OMat takes no spins as input, and learned mostly from parallel ones.", "The search follows a limited number of forms and hops, and can miss a lower path.", "Fixed settings of the search for hops, unless a run says otherwise: BFGS relaxes the defect's forms to 0.015 eV/Å or for 150 steps, whichever comes first. Each hop is first relaxed halfway along, in up to 5 of the roomiest ways past the atoms in between. Only hops that may bear on a barrier, and a few more, get a band, by one of those ways. Another way gets one only if its middle lies below that band's top, so a lower way can be missed. A band starts with 5 to 9 images between its ends, and has springs of 1 eV/Å² and the improved tangent. FIRE moves it to 0.3 eV/Å or for 25 steps, and then, with its top image climbing and looser limits for the others, to 0.04 eV/Å or for 80 steps. A band that passes a resting place is split there. A top image that hasn't settled is then moved on its own, by BFGS. A hop is given up if its ends relax to other places, if over 0.12 eV/Å is left on its top image, or if an atom jumps over 2.2 Å between images. In a larger cell BFGS relaxes each form and saddle to 0.01 eV/Å or for 110 steps, with a saddle kept from moving along its unstable mode, or along its band if none is found. It counts as lost there if its fastest atom's distance to one of its 4 nearest neighbours changes by over 0.3 Å. Any band still running 120 minutes into the search is stopped, and so is any relaxation at 180 minutes.", "Fixed settings of the denser bands in PET-OMat: up to 12 hops that still have no saddle, and may decide the easiest path or the barrier that was asked for, get such bands from two starts, and keep the lower. Those have 7 to 35 images between their ends, whatever number the run has set, and springs of 5 eV/Å². FIRE moves them whole for up to 250 steps, and only then do their top images climb, by BFGS. They are given up 220 minutes into the search, and in this potential the search's other two limits on time are 180 minutes longer than usual.", "Fixed settings of DFT's correction of a hop: it takes up to 10 quasi-Newton steps, which start from the potential's force constants and move no atom over 0.2 Å. They end once the next is predicted to change the energy by under 0.02 eV, or 0.06 after the last that is allowed, and that change is added. A saddle whose first forces reach 0.15 eV/Å (rms) is also tested by a step off it, if any step is left.", "The remaining notes are on the crystal's structure and ground state.", "r²SCAN can choose the wrong magnetic order in a metal."], "caution": "The crystal's structure or ground state is in some doubt; see the notes after the results.", "structure": {"cell": {"a": 7.087, "c": 4.226}, "sites": [["Gd", "3f", 0.4173, 0, 0], ["Ag", "3g", 0.7512, 0, 0.5], ["Si", "1a", 0, 0, 0], ["Si", "2d", "1/3", "2/3", 0.5]], "relaxed_in": "r²SCAN", "starting_structure": "a calculated one from the Materials Project"}, "values": {"barrier_eV": 0.25, "path_crosses_the_crystal": "along c", "hops_calculated_in_DFT": [{"between": "form A and form A", "atoms_move_by_Å": [1.76, 1.24, 1.24], "saddle_above_the_lowest_form_eV": 0.25}], "neighbours_of_the_atom_that_moves_farthest": {"at_the_limiting_saddle": "1 Si at 2.35 Å, 2 Ag at 2.59 Å and 2 Gd at 2.62 to 2.75 Å", "nearest_other_atom_there": "Si at 3.10 Å", "nearest_Si_there_had_they_not_moved": "1.84 Å"}, "size_correction_in_the_barrier_eV": 0.0, "by_the_learned_potential_alone": {"barrier_eV": 0.26, "energies_along_the_limiting_hop_without_size_correction_eV": [0.0, 0.08, 0.2, 0.26, 0.21, 0.09, 0.0], "limiting_hop_bows_by_Å": 0.5}}, "ground_state": {"method": "r²SCAN", "program": "dft", "energy_above_hull_meV_per_atom": 0, "magnetic_order": "antiferromagnetic", "kind_of_order_is_decided_in_this_method": false}, "notes_on_the_results": {"notes": ["As the potential relaxes it, without DFT, the interstitial can rest in several forms. Form A is a pair of Ag atoms 2.47 Å apart, in place of one on a site of Ag. Form B, which is 0.40 eV higher, is a pair of Ag atoms 2.49 Å apart, in place of one on a site of Ag. Form C, which is 0.41 eV higher, is at (0.00, 0.29, 0.46), with 2 Ag at 2.52 Å, 3 Si at 2.58 to 2.76 Å and 2 Gd at 2.63 to 2.75 Å. Form D, which is 0.64 eV higher, is at (0.00, 0.00, 0.50), with 2 Si at 2.43 Å and 3 Ag at 2.48 Å.", "The supercell's net moment is 0.2 μB with the interstitial at rest, and 0.2 at the saddle. Each was started from one pattern of spins, and other states of the spins or orbitals, which weren't searched, could shift the barrier.", "On the potential's interstitial and saddle, r²SCAN found forces of 0.06 eV/Å (rms). Relaxing them in r²SCAN moved atoms by up to 0.06 Å. That took 1 step for the interstitial and 1 step for the saddle.", "Of 40 candidate hops, the potential has a finished band for 30. The search dropped 9 of the 40 beforehand, for lying over about 5 eV halfway or for sliding to another resting place. With no correction for the cell's size, it has the limiting hop's top at 0.26 eV. The lowest hops that this calculation left to the potential are one from form B to form C, of 0.94 Å in the ab plane, with its top at 0.43 eV; one from form A to form B, in which 3 atoms move together, by 2.60, 1.24 and 0.94 Å, at 0.49 eV; one from form A to form C, in which 2 atoms move together, by 2.24 and 1.24 Å, at 0.49 eV. Those with no finished band include one from form C to form C, in which 2 atoms move, by 3.25 and 1.95 Å, whose roughly relaxed middle lies at 0.82 eV.", "No barrier is given for all three directions, since DFT didn't settle the saddle in 10 steps from the learned potential's structure.", "In the supercell the potential has 0.26 eV for the saddle that limits its own easiest path, and on the same structures, with no atom moved, a second potential, MACE-MPA-0, has 0.27 eV.", "The remaining notes are on the crystal's structure and ground state.", "Learned potentials relaxed some other structures of this formula and put them higher, and DFT didn't calculate them, so one may still be lower.", "The magnetic order is undecided, since the lowest states are too close to rank with confidence."]}, "run_times": {"this_property": ["The learned potential PET-OMat, relaxations and nudged elastic bands for an interstitial's hops, then single points of the smaller cell in MACE-MPA-0 (109 atoms, at least 30 paths, minima and saddles relaxed again with 325 atoms): 71 min on 16 vCPUs (AMD EPYC).", "The learned potential PET-OMat, finite-difference Hessian to precondition DFT's steps, 2 runs (109 atoms): 74 to 77 s each on 4 vCPUs (AMD EPYC).", "r²SCAN single point, 4 runs (109 atoms, 36 k-points, spin-polarised): 6.4 to 19 min each on 16 vCPUs, summing to 52 min.", "Together these used 33 vCPU-hours."]}}